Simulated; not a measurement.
{"material": "amorphous Si₅₅B₄₅ oxynitride with 55% N", "family": "silicate glasses and oxynitrides", "design": {"base": "Si", "second": "B", "second_percent": 45, "third": null, "third_percent": 0, "fourth": null, "fourth_percent": 0, "nitrogen": 55}, "nominal_atomic_percent": {"B": 18.81, "N": 32.01, "O": 26.19, "Si": 22.99}, "method": "One cell of this glass, which learned potentials quenched from the melt and DFT then relaxed. One cell's values scatter about the glass's. Springs kept the hot anions from pairing. So fast a quench leaves more disorder than a real glass has, and the composition may really crystallise or unmix. VASP then calculated the cells in r²SCAN+rVV10 at one k-point, without spin. A cell counts as relaxed if no force is over 0.15 eV/Å. A learned potential proposes how the ions follow a strain or a field, and directions in which it slides are pinned. That can leave one cell's modulus a fifth too high. The moduli are Voigt's averages, an upper bound. Neighbours are counted within 1.32 times the cation's usual distance to its three nearest anions, and their means are over the cations. The mean bond length averages each kind of bond's median. The formation energy is from the elements' crystals and molecules, whose runs had their own cutoff and k-meshes, with no correction. The electrons' responses are plain r²SCAN's. The spectrum is of independent electrons on a finer mesh, with the empty bands raised by HSE06's shift. Tauc's line is fitted where α is 30,000 to 200,000 per cm, and no gap is given where it ends well below the cells' lowest transitions. The index is at 633 nm, from ε∞ in a finite field, with that spectrum's dispersion.", "check_against_measurements": {"summary": "Against measurements on dense films and bulk glasses of oxides and oxynitrides, this method's mean error, and its root-mean-square error in a change, were: density 1% low and 5% (45 cases); Young's modulus 18% low and 21% (29 cases); index 1% high and 3% (34 cases); dielectric constant κ 3% low and 37% (76 cases); Tauc gap 13% low and 23% (31 cases, and 1 with no value). Over amorphous materials of all sorts, they were 1% high and 2% for 50 bond lengths, and 1% high and 13% for 53 coordination numbers. No formation energy or thermal conductivity was compared.", "properties": {"density": {"bar": "met", "least_change_taken_as_resolved": "12%"}, "Young's modulus": {"bar": "missed, with an error in a change of 21% (23% among films), against a bar of 11% and 64% for predicting no change", "least_change_taken_as_resolved": "26%"}, "refractive index": {"bar": "missed, with an error in a change of 4.1% among films, against a bar of 3.5% and 19% for predicting no change", "least_change_taken_as_resolved": "7%"}, "dielectric constant κ": {"bar": "missed, with an error in a change of 37% (45% among films), against a bar of 15% and 90% for predicting no change", "least_change_taken_as_resolved": "57%"}, "Tauc gap": {"bar": "missed, with an error in a change of 23%, against a bar of 9% and 39% for predicting no change", "least_change_taken_as_resolved": "26%"}, "mean bond length": {"bar": "missed, with an error in a change of 2.7% among films, against a bar of 2% and 22% for predicting no change", "least_change_taken_as_resolved": "4%"}, "mean coordination number": {"bar": "missed, with an error in a change of 13% (15% among films), against a bar of 10% and 69% for predicting no change", "least_change_taken_as_resolved": "17%"}}}, "caution": "Some of these results are doubtful; see the notes after them.", "atoms_in_the_cell": {"B": 19, "N": 33, "O": 27, "Si": 24}, "density_g_per_cm3": 2.347, "youngs_modulus_gpa": 111.401, "mean_coordination": 3.535, "mean_bond_length_angstrom": 1.597, "formation_energy_ev_per_atom": -1.699, "static_dielectric_constant": 5.244, "refractive_index": 1.721, "tauc_gap_ev": 4.817, "bulk_modulus_gpa": 73.346, "shear_modulus_gpa": 44.673, "electronic_dielectric_constant": 2.899, "hse06_gap_between_levels_at_gamma_ev": 4.841, "failures": [], "structure_from_the_learned_potential": {"cubic_cell_side_angstrom": 10.789, "positions_angstrom": {"B": [[0.476, 8.042, 3.539], [8.618, 5.597, 0.552], [3.94, 4.188, 5.451], [9.807, 7.067, 7.427], [7.315, 2.601, 6.241], [3.485, 2.53, 9.794], [10.624, 3.531, 4.882], [6.343, 5.309, 1.111], [1.629, 3.929, 9.376], [3.192, 7.79, 6.843], [5.922, 10.019, 1.065], [8.718, 10.596, 8.697], [0.889, 3.432, 7.301], [6.379, 6.203, 3.589], [0.055, 10.725, 10.109], [5.408, 0.928, 6.162], [6.896, 7.718, 0.641], [1.788, 4.366, 1.778], [10.331, 5.177, 9.11]], "N": [[9.002, 6.776, 6.309], [3.046, 4.169, 2.413], [5.698, 5.285, 2.479], [7.573, 5.698, 4.091], [0.165, 7.846, 4.759], [3.054, 1.155, 9.515], [9.712, 5.126, 10.415], [7.949, 0.143, 7.684], [3.235, 3.021, 4.916], [4.003, 0.627, 6.035], [4.111, 5.394, 4.689], [8.779, 9.663, 5.27], [4.213, 9.748, 3.368], [2.608, 1.303, 2.734], [5.646, 7.354, 4.001], [0.795, 8.314, 2.241], [6.123, 1.964, 6.937], [6.116, 10.646, 5.502], [9.307, 10.372, 9.863], [9.531, 4.371, 4.572], [4.754, 0.104, 0.883], [7.242, 6.284, 0.615], [4.05, 8.475, 5.862], [9.13, 5.096, 1.817], [0.527, 4.17, 8.591], [3.452, 7.06, 2.423], [0.881, 9.456, 9.672], [1.194, 5.662, 1.564], [2.705, 3.68, 10.017], [7.439, 4.061, 6.397], [6.324, 3.956, 0.643], [5.881, 8.528, 1.38], [1.867, 2.359, 7.346]], "O": [[7.281, 2.322, 9.353], [1.6, 0.817, 5.149], [0.314, 3.81, 6.152], [5.039, 2.471, 2.872], [6.067, 6.271, 6.482], [0.242, 0.14, 0.707], [0.786, 3.442, 1.396], [5.658, 0.159, 9.042], [3.616, 6.515, 6.882], [7.734, 8.377, 10.571], [4.579, 4.074, 6.666], [8.127, 1.696, 5.589], [2.093, 8.095, 7.592], [2.279, 7.509, 0.029], [0.161, 0.016, 3.193], [6.135, 4.673, 8.751], [10.318, 8.433, 7.339], [0.32, 1.142, 9.353], [2.476, 9.826, 1.16], [10.163, 6.338, 8.462], [7.557, 3.206, 2.944], [3.693, 9.395, 9.653], [9.261, 9.38, 1.668], [1.427, 10.586, 7.451], [4.846, 2.587, 9.847], [0.331, 2.642, 3.943], [7.116, 10.63, 0.794]], "Si": [[4.751, 6.838, 5.592], [3.936, 5.529, 3.01], [1.947, 7.169, 1.572], [4.512, 9.953, 5.143], [8.403, 5.314, 5.565], [1.664, 1.072, 8.481], [5.992, 4.768, 7.116], [3.442, 2.705, 3.236], [10.619, 4.752, 1.065], [8.396, 9.731, 0.361], [0.977, 9.136, 8.001], [3.508, 10.715, 2.087], [4.318, 0.086, 9.958], [9.597, 8.329, 5.586], [8.5, 4.519, 3.258], [6.123, 3.471, 2.276], [6.686, 1.181, 8.34], [1.102, 1.211, 3.686], [2.697, 1.722, 5.93], [0.007, 9.877, 1.888], [4.795, 8.197, 2.777], [2.332, 9.081, 10.475], [7.798, 0.024, 5.841], [6.19, 3.452, 9.81]]}}, "structure_relaxed_by_dft": {"cubic_cell_side_angstrom": 10.786, "positions_angstrom": {"B": [[0.471, 8.016, 3.532], [8.613, 5.595, 0.558], [3.927, 4.189, 5.447], [9.791, 7.08, 7.432], [7.315, 2.594, 6.236], [3.497, 2.532, 9.81], [10.62, 3.54, 4.888], [6.342, 5.311, 1.123], [1.654, 3.952, 9.375], [3.194, 7.786, 6.851], [5.919, 10.019, 1.067], [8.726, 10.58, 8.675], [0.908, 3.456, 7.3], [6.37, 6.204, 3.592], [0.047, 10.74, 10.109], [5.406, 0.922, 6.169], [6.89, 7.714, 0.64], [1.794, 4.351, 1.762], [10.341, 5.193, 9.109]], "N": [[8.992, 6.79, 6.313], [3.046, 4.159, 2.404], [5.685, 5.277, 2.484], [7.558, 5.69, 4.093], [0.177, 7.855, 4.762], [3.061, 1.164, 9.508], [9.719, 5.118, 10.411], [7.955, 0.145, 7.665], [3.233, 3.016, 4.911], [3.999, 0.62, 6.043], [4.092, 5.398, 4.687], [8.789, 9.665, 5.236], [4.201, 9.744, 3.372], [2.598, 1.298, 2.729], [5.639, 7.353, 4.004], [0.783, 8.296, 2.233], [6.12, 1.962, 6.936], [6.116, 10.642, 5.497], [9.304, 10.368, 9.851], [9.52, 4.373, 4.588], [4.746, 0.099, 0.884], [7.243, 6.287, 0.647], [4.057, 8.469, 5.868], [9.127, 5.078, 1.825], [0.554, 4.2, 8.587], [3.451, 7.055, 2.404], [0.884, 9.469, 9.663], [1.194, 5.651, 1.558], [2.738, 3.691, 10.002], [7.431, 4.055, 6.411], [6.353, 3.959, 0.647], [5.877, 8.532, 1.386], [1.873, 2.372, 7.348]], "O": [[7.302, 2.318, 9.348], [1.597, 0.82, 5.146], [0.326, 3.825, 6.149], [5.036, 2.47, 2.873], [6.072, 6.256, 6.478], [0.245, 0.145, 0.711], [0.784, 3.426, 1.37], [5.671, 0.153, 9.037], [3.621, 6.511, 6.9], [7.718, 8.371, 10.548], [4.568, 4.071, 6.663], [8.118, 1.69, 5.574], [2.086, 8.105, 7.58], [2.268, 7.501, 0.011], [0.16, 0.003, 3.201], [6.112, 4.657, 8.761], [10.309, 8.459, 7.333], [0.309, 1.165, 9.351], [2.469, 9.804, 1.164], [10.155, 6.352, 8.46], [7.547, 3.199, 2.965], [3.697, 9.395, 9.65], [9.256, 9.371, 1.652], [1.415, 10.604, 7.449], [4.865, 2.557, 9.899], [0.323, 2.647, 3.941], [7.115, 10.63, 0.788]], "Si": [[4.749, 6.834, 5.594], [3.931, 5.524, 3.002], [1.944, 7.162, 1.557], [4.515, 9.949, 5.144], [8.382, 5.322, 5.576], [1.663, 1.09, 8.487], [5.982, 4.754, 7.126], [3.436, 2.698, 3.231], [10.61, 4.742, 1.07], [8.387, 9.721, 0.344], [0.976, 9.148, 7.993], [3.498, 10.708, 2.083], [4.326, 0.095, 9.951], [9.597, 8.326, 5.575], [8.498, 4.509, 3.268], [6.125, 3.464, 2.271], [6.697, 1.181, 8.335], [1.089, 1.213, 3.684], [2.696, 1.719, 5.934], [0.004, 9.869, 1.888], [4.786, 8.194, 2.774], [2.331, 9.076, 10.462], [7.803, 0.016, 5.824], [6.199, 3.436, 9.822]]}}, "notes_on_the_results": {"known_limit": "Over the 6 cells of amorphous Si₅₅B₄₅ oxynitride with 55% N, 16 of the 115 B atoms have only two neighbours. The learned potential's fast quench often leaves such atoms, so boron's coordination here, and the properties that depend on it, needn't be a real glass's."}, "run_times": ["melt and quench on the learned potential PET-MAD-S 1.6 (with VASP's single points, to correct its pressure), 6 runs (98 to 105 atoms): 2,817 to 6,880 s each on 4 vCPUs (AMD EPYC, Intel Xeon).", "r²SCAN+rVV10 relaxation in VASP, 6 runs (98 to 105 atoms): 265 to 497 s each on 16 vCPUs (AMD EPYC).", "r²SCAN response to a field in VASP, 4 runs (98 to 103 atoms): 1,082 to 2,318 s each on 16 vCPUs (AMD EPYC).", "r²SCAN+rVV10 force constants in VASP, 4 runs (98 to 103 atoms): 363 to 1,189 s each on 16 vCPUs (AMD EPYC).", "r²SCAN+rVV10 elastic constants in VASP, 6 runs (98 to 105 atoms): 460 to 889 s each on 16 vCPUs (AMD EPYC, Intel Xeon).", "HSE06 levels in VASP, 4 runs (98 to 103 atoms): 104 to 277 s each on 16 vCPUs (AMD EPYC).", "r²SCAN optical spectrum in VASP, 4 runs (98 to 103 atoms): 416 to 762 s each on 16 vCPUs (AMD EPYC, Intel Xeon)."]}